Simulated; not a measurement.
{"formula": "KScNpCl6", "space_group": "C2/c", "property": "Bader charges", "method": {"name": "r²SCAN+U (U = 1 eV on Np), with Bader's analysis of the density", "program": "our DFT code", "known_error": "In our tests on over 100 crystals, our DFT code's and VASP's mean charges of an element differed by 0.01 e in the median, and by about 0.3 e at most, in perchlorates, where our DFT code's match a calculation with all the electrons."}, "notes": ["A Bader charge is not an oxidation state: in a salt it's usually smaller, and in an alloy it also counts how the atoms share the space.", "Our own script averages the atoms' charges, and gives any maximum of the density on a bond between two like atoms of a non-metal or metalloid to those atoms.", "The values leave out spin–orbit coupling.", "The remaining notes are on the crystal's structure and ground state.", "The ground state's moments on neptunium are the spins alone, without the orbital moments that spin–orbit coupling brings. The real moments on neptunium, and their order, may be quite different, or they may vanish.", "An order of f orbitals can distort a crystal far more here than it really does.", "r²SCAN+U can choose the wrong magnetic order, or give one to a crystal that really has none."], "caution": "The crystal's structure or ground state is in some doubt; see the notes after the results.", "values": {"mean_charges_e": {"K": 0.88, "Sc": 1.72, "Np": 1.98, "Cl": -0.76}, "mean_basin_volumes_Å3": {"K": 22.3, "Sc": 11.5, "Np": 22.1, "Cl": 34.9}}, "structure": {"cell": {"a": 7.019, "b": 11.507, "c": 13.951, "beta": 91.16}, "sites": [["K", "4a", 0, 0, 0], ["Sc", "4e", 0, 0.3437, 0.25], ["Np", "4e", 0, 0.6547, 0.25], ["Cl", "8f", 0.1447, 0.4872, 0.1316], ["Cl", "8f", 0.1629, 0.1822, 0.1459], ["Cl", "8f", 0.1993, 0.1748, 0.6442]], "relaxed_in": "r²SCAN+U (U = 1 eV on Np)", "starting_structure": "a calculated one from the Alexandria database"}, "ground_state": {"method": "r²SCAN+U", "program": "our DFT code", "energy_above_hull_meV_per_atom": 51, "magnetic_order": "ferromagnetic", "kind_of_order_is_decided_in_this_method": false}, "notes_on_the_results": {"notes": ["The basins leave out 6% of the cell, where the density is under 0.001 electrons per bohr³.", "The remaining notes are on the crystal's structure and ground state.", "The crystal's relaxation began in space group P-31c with 18 atoms in the primitive cell, and didn't keep that symmetry.", "The magnetic order is undecided, since the lowest states are too close to rank with confidence.", "The crystal has moments on Sc, which has no U, and in our tests on such compounds the gap in r²SCAN+U was typically a third of HSE06's."]}, "run_times": {"this_property": ["Our DFT code, r²SCAN+U single point with Bader charges (18 atoms, 64 k-points, spin-polarised): 83 s on 16 vCPUs (Intel Xeon)."]}}